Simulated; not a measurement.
{"formula": "SrCO3", "space_group": "P2_1/m", "property": "phonon spectrum", "method": {"name": "harmonic phonons by finite displacements in r²SCAN", "program": "The DFT code for the forces and phonopy 4.13 for the interpolation, with our own scripts for the force constants and sums", "known_error": "In our tests of r²SCAN on insulators without moments, the highest optical frequency at Γ, without any longitudinal shift, was typically 1.3% from the measured one (91 crystals) and the entropy at 298 K 1.2% (62), with nine in ten within about 6 and 4%, but one soft polar mode was 30% too low."}, "notes": ["The force constants are from frozen waves at 10 distinct wavevectors, on a superlattice that is at least 13 Å across.", "The LO–TO splitting is from Born charges and ε∞ found by perturbation theory with r²SCAN.", "The optical frequencies at Γ are without the shift of the longitudinal modes.", "The sums over the modes are given whether or not the crystal survives to each temperature, and leave out anharmonicity and thermal expansion.", "An instability between the calculated wavevectors could be missed, as could a weak one to a uniform strain.", "The Debye temperature is that of a Debye spectrum with the same mean frequency, and can lie far from the usual one, which rests on the sound waves.", "The dispersion's lines are in the reciprocal axes of the conventional cell, and run from Γ up to the wave that doubles the primitive cell. A point with * is interpolated, which is least sure for the lowest branches, and can make a real mode imaginary. At ζ = 0 the longitudinal modes have their shift for that direction.", "Wavevectors q are in the reciprocal axes of the conventional cell.", "The remaining notes are on the crystal's structure and ground state.", "The gap in r²SCAN is typically 20 to 30% too narrow, by our tests."], "structure": {"cell": {"a": 4.299, "b": 5.08, "c": 6.417, "beta": 108.21}, "sites": [["Sr", "2e", 0.1082, 0.25, 0.2723], ["C", "2e", 0.5013, 0.25, 0.746], ["O", "2e", 0.8028, 0.25, 0.8682], ["O", "4f", 0.3553, 0.0307, 0.6785]], "relaxed_in": "r²SCAN", "starting_structure": "a calculated one from the Alexandria database"}, "values": {"has_imaginary_modes": false, "highest_frequency_cm-1": 1556, "optical_frequencies_at_gamma_cm-1": [84, 89, 96, 139, 150, 166, 173, 175, 180, 186, 195, 214, 259, 263, 263, 694, 697, 700, 707, 863, 867, 1095, 1096, 1416, 1430, 1449, 1470], "highest_longitudinal_frequency_at_gamma_cm-1": 1556, "frequencies_at_zone_boundary_cm-1": {"q = (0, 0, 1/2)": [43, 50, 62, 82, 104, 113, 128, 143, 170, 178, 182, 190, 206, 228, 235, 244, 251, 291, 696, 696, 698, 705, 865, 870, 1096, 1096, 1423, 1461, 1461, 1481], "q = (0, 1/2, 0)": [72, 72, 102, 102, 141, 141, 154, 154, 172, 172, 176, 176, 230, 230, 250, 250, 257, 257, 697, 697, 702, 702, 864, 864, 1092, 1092, 1427, 1427, 1528, 1528], "q = (0, 1/2, 1/2)": [82, 82, 104, 104, 126, 126, 160, 160, 176, 176, 194, 194, 232, 232, 239, 239, 265, 265, 695, 695, 700, 700, 864, 864, 1092, 1092, 1423, 1423, 1523, 1523], "q = (1/2, 0, 1/2)": [82, 99, 107, 117, 119, 121, 138, 149, 160, 162, 162, 172, 180, 209, 228, 235, 247, 289, 692, 697, 700, 703, 865, 868, 1096, 1096, 1444, 1447, 1461, 1504], "q = (1/2, 1/2, 1/2)": [83, 83, 95, 95, 118, 118, 144, 144, 148, 148, 198, 198, 220, 220, 226, 226, 271, 271, 697, 697, 709, 709, 864, 864, 1091, 1091, 1458, 1458, 1474, 1474], "q = (1/2, 0, 0)": [86, 98, 113, 114, 134, 136, 137, 154, 155, 166, 171, 180, 184, 200, 210, 250, 254, 265, 694, 694, 699, 700, 863, 867, 1096, 1097, 1435, 1453, 1455, 1540], "q = (1/2, 1/2, 0)": [107, 107, 114, 114, 136, 136, 141, 141, 149, 149, 183, 183, 216, 216, 227, 227, 263, 263, 696, 696, 707, 707, 864, 864, 1092, 1092, 1463, 1463, 1481, 1481]}, "dispersion_cm-1": {"(ζ, 0, 0)": {"ζ = 0": [0, 0, 0, 84, 89, 96, 139, 150, 166, 173, 176, 180, 186, 214, 234, 259, 263, 316, 694, 697, 700, 709, 864, 867, 1095, 1096, 1416, 1449, 1470, 1545], "ζ = 1/4*": [55, 61, 99, 109, 118, 124, 132, 146, 154, 165, 169, 176, 185, 195, 222, 258, 262, 291, 693, 697, 699, 706, 863, 867, 1096, 1099, 1425, 1452, 1464, 1541], "ζ = 1/2": [86, 98, 113, 114, 134, 136, 137, 154, 155, 166, 171, 180, 184, 200, 210, 250, 254, 265, 694, 694, 699, 700, 863, 867, 1096, 1097, 1435, 1453, 1455, 1540]}, "(0, ζ, 0)": {"ζ = 0": [0, 0, 0, 84, 89, 102, 139, 150, 166, 173, 175, 183, 195, 214, 259, 263, 263, 280, 696, 697, 700, 707, 863, 867, 1095, 1096, 1430, 1449, 1470, 1547], "ζ = 1/4*": [28, 57, 89, 101, 105, 135, 146, 155, 159, 171, 179, 182, 203, 220, 257, 258, 262, 268, 696, 697, 701, 703, 863, 866, 1092, 1095, 1425, 1439, 1497, 1542], "ζ = 1/2": [72, 72, 102, 102, 141, 141, 154, 154, 172, 172, 176, 176, 230, 230, 250, 250, 257, 257, 697, 697, 702, 702, 864, 864, 1092, 1092, 1427, 1427, 1528, 1528]}, "(0, 0, ζ)": {"ζ = 0": [0, 0, 0, 84, 89, 96, 139, 150, 166, 173, 180, 186, 187, 214, 244, 259, 263, 306, 694, 697, 700, 707, 867, 868, 1095, 1096, 1416, 1449, 1470, 1488], "ζ = 1/4*": [28, 30, 71, 75, 87, 101, 139, 146, 171, 174, 181, 188, 196, 214, 244, 252, 257, 299, 695, 697, 699, 706, 866, 869, 1095, 1096, 1419, 1454, 1466, 1486], "ζ = 1/2": [43, 50, 62, 82, 104, 113, 128, 143, 170, 178, 182, 190, 206, 228, 235, 244, 251, 291, 696, 696, 698, 705, 865, 870, 1096, 1096, 1423, 1461, 1461, 1481]}}, "density_of_states": {"bin_width_cm-1": 100, "percent_of_modes": [9, 33, 18, 0, 0, 0, 8, 5, 7, 0, 7, 0, 0, 0, 10, 3]}, "mean_frequency_cm-1": 520, "mean_frequency_by_element_cm-1": {"Sr": 134, "C": 1011, "O": 485}, "debye_temperature_of_the_mean_frequency_K": 998, "widest_gap_cm-1": 374, "branch_groups": [{"branches": 18, "range_cm-1": [0, 318], "kinetic_energy_percent": {"O": 60, "Sr": 33}}, {"branches": 4, "range_cm-1": [692, 709], "kinetic_energy_percent": {"O": 92}}, {"branches": 2, "range_cm-1": [863, 873], "kinetic_energy_percent": {"C": 79, "O": 21}}, {"branches": 2, "range_cm-1": [1091, 1099], "kinetic_energy_percent": {"O": 100}}, {"branches": 4, "range_cm-1": [1416, 1556], "kinetic_energy_percent": {"C": 72, "O": 28}}], "zero_point_energy_meV_per_atom": 96.7, "vibrational_free_energy_meV_per_atom": {"50 K": 96, "100 K": 94, "200 K": 83, "298 K": 66, "600 K": -20, "1000 K": -184}, "vibrational_entropy_J_per_K_mol_atoms": {"50 K": 1.7, "100 K": 6.3, "200 K": 14.5, "298 K": 20.5, "600 K": 33.5, "1000 K": 44.8}, "isochoric_heat_capacity_J_per_K_mol_atoms": {"50 K": 4.0, "100 K": 9.4, "200 K": 13.9, "298 K": 16.3, "600 K": 20.8, "1000 K": 23.1}, "isochoric_specific_heat_at_298_K_J_per_g_K": 0.553, "mean_on_site_force_constant_N_per_m": {"Sr": 111, "C": 900, "O": 382}, "rms_displacement_along_one_axis_at_298_K_Å": {"Sr": 0.092, "C": 0.092, "O": 0.12}, "rms_displacement_along_one_axis_at_0_K_Å": {"Sr": 0.041, "C": 0.053, "O": 0.067}, "rms_displacement_by_axis_at_298_K_Å": {"Sr": {"a": 0.089, "b": 0.089, "c": 0.101}, "C": {"a": 0.091, "b": 0.087, "c": 0.1}, "O": {"a": 0.112, "b": 0.107, "c": 0.143}}}, "measured": ["Measured on SrCO3 (strontianite, Pnma): heat capacity 19.46 cal/(mol K), or 16.28 J/(K·mol of atoms) (298 K).", "Measured on SrCO3 (strontianite, Pnma): heat capacity 81 J/(mol K) (291 K).", "Measured on SrCO3 (strontianite, Pnma): heat capacity 19.46 cal/(mol K) (298 K).", "Measured on SrCO3 (Pnma): highest zone-centre phonon 1546 cm⁻¹ (298 K, Raman spectroscopy).", "Measured on SrCO3 (orthorhombic, Pnma): standard entropy 97.1 J/(mol K) (298 K).", "Measured on SrCO3 (orthorhombic, Pnma): standard entropy 19.4 J/(K·mol of atoms) (298 K)."], "ground_state": {"method": "r²SCAN", "program": "dft", "energy_above_hull_meV_per_atom": 18, "magnetic_order": "none"}, "notes_on_the_results": {"notes": ["The zone's boundary is listed only where a wave doubles the cell. The softest mode there has 65% of its kinetic energy on Sr and 28% on O, and moves the atoms mostly along a.", "The remaining notes are on the crystal's structure and ground state.", "The crystal lies 18 meV per atom above another structure of this formula, a measured one (COD 9008198) in space group Pnma."]}, "run_times": {"this_property": ["r²SCAN single point, 19 runs (10 atoms, 128 k-points): 13 to 20 s each on 4 vCPUs (Intel Xeon), summing to 5.8 min.", "r²SCAN single point, 89 runs: from 4 s (20 atoms, 64 k-points) to 33 s (40 atoms, 32 k-points) on 16 vCPUs, summing to 16 min.", "r²SCAN DFPT permittivity and Born charges with their ground state (10 atoms, 72 k-points, further k-points of its own for the field's response): 9 s on 16 vCPUs (AMD EPYC).", "phonopy, phonon spectrum and thermal properties from given force constants (10 atoms): 4 s on 4 vCPUs (AMD EPYC).", "phonopy, phonon density of states from given force constants (10 atoms): 3 s on 4 vCPUs (AMD EPYC).", "phonopy, phonon dispersion from given force constants (10 atoms): 2 s on 4 vCPUs (AMD EPYC).", "Together these used 4.6 vCPU-hours."]}}